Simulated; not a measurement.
{"formula": "CaMg2Ag2Sn2", "space_group": "R-3m", "property": "optical response and colour of a metal", "method": {"name": "r²SCAN", "program": "dft", "known_error": "In our tests on 21 metals, its reflectance near 633 nm missed the measured one by 4 percentage points in the median, but by 19 to 28 in copper, TiN and AuAl₂, and in an earlier test by 38 in VN."}, "notes": ["The spectrum is that of independent particles, without local fields or spin–orbit coupling. The free electrons' damping isn't calculated, but taken as 0.1 eV. The transitions between bands are smeared by 0.1 eV, and their lifetimes, which would smooth peaks and dips, are left out.", "A reflectance is a flat surface's at normal incidence, and the colour is that of its mirror reflection in daylight. They and ε are means over polarisations. The film is free-standing and has that mean ε, and the sunlight is AM1.5G. The sphere is far smaller than the wavelength, and a value for a range is a mean over photon energy.", "r²SCAN puts the filled d bands of Ag too high, so any transitions from them begin too low, in a true metal by some tenths of an eV.", "The lowest plasmon is taken as the first energy at which ε₁ rises through zero with an ε₂ under 2, or under 5 if that zero is sharp. The strongest peak of energy loss can lie far higher. Over 8 eV ε₁ often grazes zero, so the plasmon can be many eV wide, and another zero could have counted. Its energy hasn't been tested against measurement."], "values": {"unscreened_plasma_energy_of_free_electrons_eV": 4.07, "least_unscreened_plasma_energy_over_polarisations_eV": 3.61, "polarisation_of_plasmon_and_onset": "across c", "lowest_plasmon_eV": 11.4, "interband_onset_eV": null, "reflectance_percent": {"450 nm": 53, "550 nm": 47, "633 nm": 51, "650 nm": 50}, "permittivity_at_633_nm": {"ε1": 8.7, "ε2": 21}, "interband_ε2": {"0.5 eV": 8.5, "0.75 eV": 3.3, "1 eV": 5.3, "1.25 eV": 10, "1.5 eV": 16, "2 eV": 21, "3 eV": 23, "5 eV": 4.1}, "colour_CIELAB": {"L*": 75, "a*": 4, "b*": -4, "C*": 6}, "sunlight_absorbed_by_an_opaque_piece_percent": 50, "daylight_through_a_10_nm_film_percent": 23, "width_of_hyperbolic_range_eV": 0.0, "absorption_of_a_small_sphere_in_water_um2_per_um3": {"400 to 700 nm": 10, "700 to 1350 nm": 4.7}, "mean_interband_ε2_from_800_to_2500_nm": 7.9}, "structure": {"cell": {"a": 4.696, "c": 25.384}, "sites": [["Ca", "3a", 0, 0, 0], ["Mg", "6c", 0, 0, 0.1373], ["Ag", "6c", 0, 0, 0.4379], ["Sn", "6c", 0, 0, 0.2572]], "relaxed_in": "r²SCAN", "starting_structure": "a calculated one from the Alexandria database"}, "ground_state": {"method": "r²SCAN", "program": "dft", "energy_above_hull_meV_per_atom": 15, "magnetic_order": "none"}, "notes_on_the_results": {"notes": ["The free electrons' plasma energy is 4.07 eV (4.3 across c and 3.6 along c). The plasmon is given for light polarised across c, where the crystal conducts best. That polarisation's ε₁ first rises through zero at 0.92 eV, but with an ε₂ of 7.4 that is too damped to count as a plasmon. The lowest zero that is sharp, or has little loss, is the plasmon at 11.40 eV. By axis, the lowest plasmons are: none under 8 eV (a zero at 0.92 eV is too damped) across c and 0.83 eV along c.", "Up to 8 eV, the mean ε₂ of the transitions between bands has a local peak of 23 at 2.9 eV. For light polarised across c, the ε₂ of the transitions between bands is already over 1 at 0.3 eV, the lowest energy that is looked at, so no onset is given. A clear window, in which it stays under 1 just above the plasmon, is looked for only where the plasmon lies under 5 eV.", "At 633 nm, depending on the polarisation, it reflects 51% across c and 49% along c, a contrast of 2 points.", "Between 0.5 and 5 eV, a small sphere of it in water absorbs with its most prominent peak at 0.87 eV, where its cross-section for each volume is 12 μm² per μm³ and ε is −4.3 + 7.0i for the polarisation that absorbs most. By 5 eV that cross-section has risen further, to 100. The sphere's plasmon needs ε₁ near −3.5 and a small ε₂.", "From 2.78 eV to 3.32 eV, ε₁ is negative for one polarisation and positive for another, and that is the widest of several such stretches. But to count as hyperbolic it has to be larger in size than ε₂ in both, and no such range is 0.05 eV wide. Within that stretch it comes nearest at 3.07 eV, where ε is −7.3 + 22i across c and 7.7 + 23i along c."]}, "run_times": {"this_property": ["r²SCAN single point with independent-particle optics (7 atoms, 400 k-points, 100 bands, k·p interpolation between the k-points): 53 s on 4 vCPUs (AMD EPYC)."]}}